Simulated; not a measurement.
{"formula": "Na3Si17", "space_group": "Fd-3m", "property": "sound speeds, the Debye temperature, and rough estimates of the thermal conductivity", "method": {"name": "Christoffel's equation for sound, starting from the crystal as relaxed in r²SCAN+rVV10", "program": "dft", "in_general": "The elastic constants, from strained cells in the ground state's own method, give the speeds and the Debye temperature. Cahill's model gives the conductivity of a glass, and Slack's formula a rough one for the crystal, with no scattering calculated and the anharmonicity guessed from Poisson's ratio. In our test on 51 measured crystals, with r²SCAN's elastic constants, Slack's was typically off by a factor of 2.6, either way. The ground state's own program gives the stresses. Our own scripts fit the elastic constants to them, and apply the published formulas."}, "caution": "Some of these results are doubtful; see the notes after them.", "structure": {"origin_choice": 2, "cell": {"a": 14.692}, "sites": [["Na", "8a", 0.125, 0.125, 0.125], ["Na", "16d", 0.5, 0.5, 0.5], ["Si", "8b", 0.375, 0.375, 0.375], ["Si", "32e", 0.282, 0.282, 0.282], ["Si", "96g", 0.0674, 0.0674, 0.8713]], "relaxed_in": "r²SCAN+rVV10", "starting_structure": "a measured one from the Crystallography Open Database"}, "values": {"longitudinal_sound_speed_of_a_polycrystal_in_km/s": null, "shear_sound_speed_of_a_polycrystal_in_km/s": null, "Debye_mean_of_the_sound_speeds_in_km/s": null, "highest_sound_speed_in_any_direction_in_km/s": null, "lowest_sound_speed_in_any_direction_in_km/s": null, "acoustic_impedance_of_a_polycrystal_in_MRayl": null, "Debye_temperature_from_the_elastic_constants_in_K": null, "least_lattice_thermal_conductivity_at_300_K_by_Cahill's_model_in_W/(m_K)": null, "lattice_thermal_conductivity_at_300_K_by_Slack's_formula_in_W/(m_K)": null}, "notes_on_the_results": {"notes": ["Sound, from the elastic constants by the DFT code's r²SCAN+rVV10: there are no speeds to give.", "Stiffness: a strain of about 2% moves atoms by up to 0.48 Å, too far for the stresses to be taken as linear in it, so there are no reliable elastic constants. The crystal is very soft along that motion, or unstable. Atoms of the site Na1 move furthest, one of them roughly along b, under the strain ε₂ = +2%, ε₅ = −3%.", "A linear fit to the stresses all the same gives, in GPa, C₁₁ = 148, C₁₂ = 49.8, C₄₄ = 48.8 (atoms relaxed under strains of about 2%). Hill's mean of those gives a bulk modulus of 82.5 GPa and a shear modulus of 48.9 GPa. These numbers may be far off, and don't count as results."]}, "run_times": {"this_calculation": ["r²SCAN+rVV10 relaxation in a fixed cell for the elastic constants, 2 runs (40 atoms, 7×7×7 k-mesh): 5.1 min (7 steps) and 11 min (12 steps) on 16 vCPUs (Intel Xeon)."]}}